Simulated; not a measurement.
{"formula": "Nb2VB6", "space_group": "P6/mmm", "property": "relaxed structure and formation energy", "method": {"name": "r²SCAN", "program": "dft", "known_error": "On magnetic metals in our tests, it missed measured formation enthalpies by 0.08 eV per atom and volumes by 2% on average. Its competing phases and elements may have used any of our builds. Put on one zero, their energies agreed within 0.13 meV per atom in nine of ten, but about one magnetic run in fifty ended in another state."}, "notes": ["A learned potential took the relaxation's first steps, and DFT finished it. No distortion of lower symmetry was looked for, except any that an order of spins or orbitals brings, so the crystal may be unstable against one.", "The hull is built from a list of measured and predicted phases of these elements, in the same method. Most of those were relaxed by a learned potential and then loosely by DFT, which in a few left the potential's cell as it was.", "In our tests the cohesive energies of 22 transition metals missed by 0.4 eV per atom on average, and a compound carries its elements' errors in proportion.", "The states at the Fermi level are averaged over about 0.1 eV.", "The formation energy is relative to bcc Nb, bcc V and α-rhombohedral B.", "Our list of phases has no other structure of this formula, so none was compared.", "r²SCAN can give a metal moments that are too large, or that the real one lacks, and can choose the wrong order."], "values": {"formation_energy_eV_per_atom": -0.744, "energy_above_hull_meV_per_atom": 21, "cohesive_energy_eV_per_atom": 6.82, "band_gap_eV": 0.0, "states_at_fermi_level_per_eV_per_atom": 0.29, "unenhanced_sommerfeld_coefficient_mJ_per_K2_per_mol_of_atoms": 0.68, "density_g_per_cm3": 6.28, "volume_Å3_per_atom": 8.86, "magnetic_order": "antiferromagnetic", "kind_of_order_is_decided_in_this_method": true, "net_moment_μB_per_formula_unit": 0.0, "dimensions_of_bonding": 3, "is_polar": false, "nearest_neighbours_Å": {"B–B": 1.74, "V–B": 2.39, "Nb–B": 2.42}, "neighbours": {"Nb": "12 B at 2.42 Å, 5 Nb (3 at 3.06 and 2 at 3.28 Å) and 3 V at 3.06 Å", "V": "12 B at 2.39 Å, 6 Nb at 3.06 Å and 2 V at 3.28 Å", "B": "3 B (2 at 1.74 and 1 at 1.82 Å), 2 V at 2.39 Å and 4 Nb at 2.42 Å"}, "lowest_mixture_of_other_formulas": [{"formula": "Nb5B12", "space_group": "R-3m", "share_of_atoms": 0.7, "formation_energy_eV_per_atom": -0.719, "structure_is_from": "our own calculations"}, {"formula": "V3B4", "space_group": "P-4m2", "share_of_atoms": 0.259, "formation_energy_eV_per_atom": -0.882, "structure_is_from": "our own calculations"}, {"formula": "Nb2B3", "space_group": "Cmcm", "share_of_atoms": 0.041, "formation_energy_eV_per_atom": -0.819, "structure_is_from": "the Materials Project"}], "energy_above_that_mixture_meV_per_atom": 21}, "structure": {"cell": {"a": 5.296, "c": 3.284}, "sites": [["Nb", "2c", "1/3", "2/3", 0], ["V", "1a", 0, 0, 0], ["B", "6k", 0.3284, 0, 0.5]], "relaxed_in": "r²SCAN", "before_relaxation": {"source": "a calculated one from the Alexandria database", "space_group": "P6/mmm", "cell": {"a": 5.341, "c": 3.254}, "sites": [["Nb", "2c", "1/3", "2/3", 0], ["V", "1a", 0, 0, 0], ["B", "6k", 0.3282, 0, 0.5]]}}, "notes_on_the_results": {"notes": ["The relaxed crystal is itself among the listed phases, one from Alexandria."]}, "run_times": {"relaxation_and_ground_state": ["The learned potential PET-OMat, first guess at the structure, which DFT may not use (9 atoms): 10 s on 4 vCPUs (AMD EPYC).", "r²SCAN single point, 8 runs: from 5 s (9 atoms, 539 k-points, light settings) to 17 s (18 atoms, 294 k-points, spin-polarised, light settings) on 4 vCPUs (Intel Xeon), summing to 81 s.", "r²SCAN single point, 7 runs (spin-polarised): from 9 s (18 atoms, 264 k-points, light settings) to 54 s (36 atoms, 144 k-points, light settings) on 16 vCPUs (Intel Xeon), summing to 2.7 min.", "r²SCAN relaxation, 6 runs (spin-polarised): from 10 s (9 atoms, 1,500 k-points, 5 steps) to 18 s (18 atoms, 240 k-points, 6 steps) on 16 vCPUs, summing to 79 s.", "r²SCAN single point with band energies (18 atoms, 750 k-points, bands at 255 k-points, spin-polarised): 18 s on 16 vCPUs (AMD EPYC).", "Together these used 75 vCPU-minutes."]}}